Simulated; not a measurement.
{"formula": "Hf4CAs2N", "space_group": "P-3m1", "property": "Bader charges", "method": {"name": "r²SCAN, with Bader's analysis of the density", "program": "our DFT code", "known_error": "In our tests on over 100 crystals, our DFT code's and VASP's mean charges of an element differed by 0.01 e in the median, and by about 0.3 e at most, in perchlorates, where our DFT code's match a calculation with all the electrons."}, "notes": ["A Bader charge is not an oxidation state: in a salt it's usually smaller, and in an alloy it also counts how the atoms share the space.", "Our own script averages the atoms' charges, and gives any maximum of the density on a bond between two like atoms of a non-metal or metalloid to those atoms.", "Electrons between the atoms, as in an electride, count as an atom's unless the density has a maximum there.", "The values leave out spin–orbit coupling."], "values": {"mean_charges_e": {"Hf": 1.81, "C": -2.24, "As": -1.51, "N": -2.0}, "mean_basin_volumes_Å3": {"Hf": 12.7, "C": 14.9, "As": 22.9, "N": 13.1}}, "structure": {"cell": {"a": 3.429, "c": 12.212}, "sites": [["Hf", "2d", "1/3", "2/3", 0.1002], ["Hf", "2d", "1/3", "2/3", 0.4027], ["C", "1a", 0, 0, 0], ["As", "2d", "1/3", "2/3", 0.7464], ["N", "1b", 0, 0, 0.5]], "relaxed_in": "r²SCAN", "starting_structure": "a calculated one from the Open Quantum Materials Database"}, "ground_state": {"method": "r²SCAN", "program": "our DFT code", "energy_above_hull_meV_per_atom": 95, "magnetic_order": "none"}, "run_times": {"this_property": ["Our DFT code, r²SCAN single point with Bader charges (8 atoms, 900 k-points): 56 s on 4 vCPUs (Intel Xeon)."]}}